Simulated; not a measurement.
{"formula": "MnHfSe3", "space_group": "Ama2", "property": "one free layer's structure and bands, and the energy to peel it off the crystal", "method": {"name": "r²SCAN+rVV10, with HSE06 for the gap that is marked so", "program": "dft", "known_error": "Layers with moments or a Hubbard U are all but untested against measurement, and in our tests of r²SCAN+rVV10 on others its exfoliation energies lay within the wide scatter of measurements for three crystals and 35% under the one measurement for a fourth, the gaps of 11 monolayers were on average a fifth narrower than tunnelling spectra give on a substrate (which itself narrows them), and the ionisation energies of three dichalcogenides were within 0.15 eV of the usual values on a substrate, so that with the narrow gaps their affinities came out 0.4 to 0.6 eV too large, while wide-gap BN's ionisation energy was 1.5 eV too small. Those tests were all without HSE06."}, "notes": ["The gap is called direct or indirect in the zone of the layer's magnetic cell.", "The layer's other figures leave out spin–orbit coupling.", "The free layer keeps the order of spins that it has within the crystal, and no other was tried.", "The crystal's spins or orbitals distort it. The bulk structure given here averages that out, but the layer keeps it, and its strain and contacts are counted from the distorted crystal.", "The shortest contact between the crystal's layers is Se–Se.", "The layer was relaxed with about 14 Å of vacuum between its images, keeping its symmetry, and wasn't tested for distortions or unstable vibrations. Its cell is converged to about 0.3% by its stress, with any steps made between relaxations in fixed cells.", "The space group and the ground state are the bulk crystal's, as are the sizes of the errors in the later notes, though their warnings about the method hold for the layer too.", "The remaining notes are on the crystal's structure and ground state.", "Without a U, the gap in r²SCAN+rVV10 of a compound with moments on an open d shell can be several times too narrow.", "r²SCAN+rVV10 can choose the wrong magnetic order, or give one to a crystal that really has none."], "caution": "Some of these results are doubtful; see the notes after them.", "structure": {"free_layer": {"layer_group_in_its_standard_setting": "p2_111", "cell": {"a": 6.597, "b": 7.595, "gamma": 90.0}, "columns": ["element", "x", "y", "height_Å", "moment_within_its_sphere_μB"], "atoms": [["Mn", 0.5228, 0.1328, -1.879, 4.24], ["Mn", 0.5228, 0.6328, -1.879, -4.24], ["Mn", 0.0228, 0.3672, 1.879, -4.24], ["Mn", 0.0228, 0.8672, 1.879, 4.24], ["Hf", 0.9772, 0.3781, -1.781, 0.01], ["Hf", 0.9772, 0.8781, -1.781, -0.01], ["Hf", 0.4772, 0.1219, 1.781, -0.01], ["Hf", 0.4772, 0.6219, 1.781, 0.01], ["Se", 0.6706, 0.3819, -3.257, 0.0], ["Se", 0.6706, 0.8819, -3.257, 0.0], ["Se", 0.17, 0.1278, -3.015, 0.01], ["Se", 0.17, 0.6278, -3.015, -0.01], ["Se", 0.8333, 0.1279, -0.021, 0.02], ["Se", 0.8333, 0.6279, -0.021, -0.02], ["Se", 0.3333, 0.3721, 0.021, -0.02], ["Se", 0.3333, 0.8721, 0.021, 0.02], ["Se", 0.67, 0.3722, 3.015, -0.01], ["Se", 0.67, 0.8722, 3.015, 0.01], ["Se", 0.1706, 0.1181, 3.257, 0.0], ["Se", 0.1706, 0.6181, 3.257, 0.0]], "relaxed_in": "r²SCAN+rVV10"}, "bulk_crystal": {"cell": {"a": 3.803, "b": 19.097, "c": 6.582}, "sites": [["Mn", "4b", 0.25, 0.1529, 0], ["Hf", "4b", 0.25, 0.3433, 0.0416], ["Se", "4b", 0.25, 0.0911, 0.3515], ["Se", "4b", 0.25, 0.2494, 0.6852], ["Se", "4b", 0.25, 0.4188, 0.3517]], "relaxed_in": "r²SCAN+rVV10", "starting_structure": "a calculated one from the Alexandria database"}}, "values": {"exfoliation_energy_meV_per_Å2": 16.7, "exfoliation_energy_meV_per_atom": 42, "exfoliation_energy_from_a_better_stacking_meV_per_Å2": 17.8, "layer_band_gap_eV": 1.06, "layer_gap_is_direct": true, "layer_valence_top_at": "Γ", "layer_conduction_bottom_at": "Γ", "layer_band_gap_hse06_eV": 1.7, "layer_band_gap_with_spin_orbit_eV": 1.06, "layer_ionisation_energy_eV": 5.97, "layer_electron_affinity_eV": 4.91, "layer_magnetic_order": "antiferromagnetic", "layer_thickness_between_outermost_nuclei_Å": 6.51, "layer_strain_when_freed_percent": {"least": -0.1, "greatest": 0.2}, "layer_spacing_in_the_crystal_Å": 9.55, "shortest_contact_between_layers_Å": 3.63}, "ground_state": {"method": "r²SCAN+rVV10", "program": "dft", "energy_above_hull_meV_per_atom": 92, "magnetic_order": "antiferromagnetic"}, "notes_on_the_results": {"notes": ["By an estimate from runs of rigid layers, the crystal would gain 1.1 meV/Å² by sliding its layers to another stacking.", "Where the edges lie is less sure than the gap, since other valleys may come close.", "In HSE06, by the DFT code, at the same positions and without spin–orbit coupling, the layer's gap is 1.70 eV. The crystal's gap in HSE06 is 1.52 eV.", "In the DFT code's r²SCAN+rVV10, the layer's gap is 1.06 eV with spin–orbit coupling and 1.06 eV without. The run with the coupling was started with the spins along the layer's normal.", "The cell given is the layer's magnetic one, with 2 times the area of its chemical cell.", "The remaining notes are on the crystal's structure and ground state.", "The crystal's relaxation moved far from the starting structure.", "A non-collinear magnetic order, of which none was calculated, is likely to be lower.", "In its magnetic order, a distortion strains the crystal by up to 0.3% and shifts atoms by up to 0.03 Å, which is averaged out in the structure that is given."]}, "run_times": {"this_property": ["r²SCAN+rVV10 single point, 28 runs (20 atoms, spin-polarised): from 17 s (12 k-points, cell with vacuum) to 52 s (80 k-points) on 16 vCPUs (AMD EPYC), summing to 19 min.", "r²SCAN+rVV10 relaxation in a fixed cell, 4 runs (20 atoms, 20 k-points, spin-polarised, cell with vacuum): from 30 s (4 steps) to 45 s (6 steps) on 16 vCPUs (AMD EPYC), summing to 2.4 min.", "r²SCAN+rVV10 single point with band energies, 5 runs (20 atoms, spin-polarised, cell with vacuum): from 39 s (9 k-points, bands at 10 k-points) to 84 s (12 k-points, bands at 38 k-points) on 16 vCPUs (AMD EPYC), summing to 5.6 min.", "HSE06 single point with band energies, 2 runs (20 atoms, spin-polarised): 62 s (9 k-points, bands at 2 k-points, cell with vacuum) and 64 s (15 k-points, bands at 4 k-points) on 32 vCPUs (AMD EPYC).", "r²SCAN+rVV10+SOC single point with band energies (20 atoms, 9 k-points, bands at 10 k-points, cell with vacuum): 75 s on 16 vCPUs (AMD EPYC).", "Together these used 8.6 vCPU-hours."]}}